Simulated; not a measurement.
{"formula": "Y8Sn3BiTe4", "space_group": "R-3m", "property": "electric field gradients and quadrupole couplings", "method": {"name": "r²SCAN+rVV10", "program": "dft", "known_error": "In our tests on 74 crystals, 83 quadrupole couplings of various elements lay typically 10% from the measured ones, and within 25% four times in five, though small ones can be far off."}, "notes": ["The gradients are for atoms at rest. Vzz is the tensor's principal value of largest size. A coupling is the size of eQVzz/h, for the isotope's tabulated quadrupole moment Q (Stone, IAEA, INDC(NDS)-0833, 2021, and for Bi arXiv:2503.19488). A site's number counts its element's sites in the structure's order. The gradients are calculated with harder PAW data than usual, which can change the gradients at elements other than Bi by about a tenth.", "Spin–orbit coupling is left out, which can move the gradients at and beside Sn, Bi and Te. In our tests it moved some heavy elements' by next to nothing, and Bi's in Bi₂Se₃ by over half."], "caution": "Some of these results are doubtful; see the notes after them.", "values": {"sites": {"Y1": {"Vzz_1e21_V_per_m2": 0.52, "asymmetry": 0.0}, "Y2": {"Vzz_1e21_V_per_m2": 1.5, "asymmetry": 0.48}, "Sn": {"Vzz_1e21_V_per_m2": 1.37, "asymmetry": 0.07}, "Bi": {"Vzz_1e21_V_per_m2": 4.34, "asymmetry": 0.0, "Vzz_axis": "along c", "isotope": "209Bi", "quadrupole_coupling_size_MHz": 44.3, "highest_NQR_line_MHz": 7.39}, "Te1": {"Vzz_1e21_V_per_m2": -2.62, "asymmetry": 0.0}, "Te2": {"Vzz_1e21_V_per_m2": -3.43, "asymmetry": 0.34}}}, "structure": {"cell": {"a": 8.781, "c": 21.518}, "sites": [["Y", "6c", 0, 0, 0.2452], ["Y", "18h", 0.1637, 0.8363, 0.0878], ["Sn", "9d", 0.5, 0, 0.5], ["Bi", "3b", 0, 0, 0.5], ["Te", "3a", 0, 0, 0], ["Te", "9e", 0.5, 0, 0]], "relaxed_in": "r²SCAN+rVV10", "starting_structure": "a calculated one from the Alexandria database"}, "ground_state": {"method": "r²SCAN+rVV10", "program": "dft", "energy_above_hull_meV_per_atom": 2, "magnetic_order": "none"}, "notes_on_the_results": {"notes": ["By Löwdin's projections, Bi's p orbital along the axis of Vzz holds 1.34 electrons, and the two across it 1.31 each on average. These counts move charge from anions to cations, so they compare only between sites with like neighbours, and to about 0.03 electron. In our tests an imbalance of under 0.2 electron followed the gradient poorly.", "At Y1, Y2, Sn, Te1 and Te2, a coarser mesh of k-points may change the gradient by up to a quarter, or by 0.04 × 10²¹ V/m² where it is small."]}, "run_times": {"this_property": ["r²SCAN+rVV10 single point with electric field gradients, 2 runs (16 atoms, 800 eV cutoff): 40 s (6×6×6 k-mesh) and 57 s (432 k-points) on 16 vCPUs (AMD EPYC).", "r²SCAN+rVV10 single point (16 atoms, 8×8×8 k-mesh): 34 s on 16 vCPUs (AMD EPYC).", "Together these used 35 vCPU-minutes."]}}